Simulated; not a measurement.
{"formula": "NaW2O5(AsO4)", "space_group": "P2_12_12_1", "property": "band gap", "method": {"name": "HSE06, without phonons or spin–orbit coupling, but for the values that name the coupling", "program": "dft", "known_error": "In our tests on 25 oxides of early transition metals to which it gave 2 to 4 eV, HSE06 missed the measured gap, mostly an edge of absorption, by 0.4 eV on average, and was usually too wide."}, "notes": ["The change that spin–orbit coupling makes to the gap is from HSE06 made self-consistent with it."], "structure": {"cell": {"a": 4.91, "b": 8.693, "c": 16.613}, "sites": [["Na", "4a", 0.18, 0.0179, 0.3908], ["W", "4a", 0.1116, 0.1091, 0.6547], ["W", "4a", 0.1389, 0.6178, 0.4567], ["As", "4a", 0.1308, 0.2292, 0.2293], ["O", "4a", 0.0131, 0.2709, 0.1381], ["O", "4a", 0.048, 0.7514, 0.8991], ["O", "4a", 0.1048, 0.649, 0.7457], ["O", "4a", 0.1048, 0.7521, 0.1965], ["O", "4a", 0.1295, 0.4466, 0.8708], ["O", "4a", 0.1356, 0.9726, 0.0822], ["O", "4a", 0.1542, 0.2028, 0.9781], ["O", "4a", 0.2195, 0.4987, 0.0285], ["O", "4a", 0.2206, 0.0453, 0.2437]], "relaxed_in": "r²SCAN", "starting_structure": "a calculated one from the Materials Project"}, "values": {"band_gap_eV": 3.24, "gap_type": "direct", "valence_top_at": "Γ", "conduction_bottom_at": "Γ", "least_direct_gap_eV": 3.24, "band_gap_with_spin_orbit_eV": 3.23, "least_direct_gap_with_spin_orbit_eV": 3.23}, "ground_state": {"method": "r²SCAN", "program": "dft", "energy_above_hull_meV_per_atom": 0, "band_gap_eV": 2.31, "band_gap_with_spin_orbit_eV": 2.29, "magnetic_order": "none"}, "run_times": {"this_property": ["HSE06 single point with band energies (52 atoms, 18 k-points, bands at 6 k-points): 78 s on 32 vCPUs (AMD EPYC).", "HSE06 single point (52 atoms, 6 k-points): 39 s on 16 vCPUs (AMD EPYC).", "HSE06+SOC single point (52 atoms, 6 k-points): 3.2 min on 32 vCPUs (AMD EPYC).", "Together these used 2.6 vCPU-hours."]}}